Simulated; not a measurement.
{"formula": "Sr3Ta2O8", "space_group": "R-3m", "property": "phonon spectrum", "method": {"name": "harmonic phonons by finite displacements in r²SCAN", "program": "Our DFT code for the forces and phonopy 4.13 for the interpolation, with our own scripts for the force constants and sums", "known_error": "In our tests of r²SCAN, 11 of 136 crystals with a measured structure had an imaginary mode, and in 7 crystals whose lowest mode was at 20i to 73i cm⁻¹, VASP's lay within 9 cm⁻¹ of it."}, "notes": ["The force constants are from frozen waves at 4 distinct wavevectors, on a superlattice that is at least 11 Å across.", "The LO–TO splitting is from Born charges and ε∞ found by perturbation theory in our DFT code with r²SCAN.", "The optical frequencies at Γ are without the shift of the longitudinal modes.", "The zone's boundary is listed only where a wave doubles the cell.", "The dispersion's lines are in the reciprocal axes of the conventional cell, and run from Γ up to the wave that doubles the primitive cell. A point with * is interpolated, which is least sure for the lowest branches, and can make a real mode imaginary. At ζ = 0 the longitudinal modes have their shift for that direction.", "A negative frequency is an imaginary one.", "Wavevectors q are in the reciprocal axes of the conventional cell.", "The values leave out spin–orbit coupling.", "The remaining notes are on the crystal's structure and ground state.", "In a wide-gap oxide of Ti, V, Nb, Ta, Mo or W, the gap in r²SCAN is typically 0 to 15% below the measured edge of absorption, by our tests."], "caution": "Some of these results are doubtful; see the notes after them.", "structure": {"cell": {"a": 5.939, "c": 20.08}, "sites": [["Sr", "3a", 0, 0, 0], ["Sr", "6c", 0, 0, 0.1941], ["Ta", "6c", 0, 0, 0.4039], ["O", "6c", 0, 0, 0.3127], ["O", "18h", 0.1631, 0.8369, 0.1007]], "relaxed_in": "r²SCAN", "starting_structure": "a calculated one from the Alexandria database"}, "values": {"has_imaginary_modes": true, "most_imaginary_frequency_cm-1": -101, "most_imaginary_at": "q = (0, 0, 3/2)", "highest_frequency_cm-1": 916, "optical_frequencies_at_gamma_cm-1": [-101, -30, -30, 14, 58, 58, 69, 69, 104, 111, 111, 136, 136, 139, 165, 165, 193, 205, 257, 257, 289, 289, 297, 324, 324, 343, 343, 396, 725, 725, 728, 728, 781, 782, 897, 902], "highest_longitudinal_frequency_at_gamma_cm-1": 916, "frequencies_at_zone_boundary_cm-1": {"q = (0, 0, 3/2)": [-101, -70, -70, -39, -39, 19, 22, 22, 88, 88, 120, 120, 120, 128, 128, 133, 137, 150, 150, 172, 189, 274, 274, 313, 313, 314, 314, 333, 333, 375, 404, 723, 723, 731, 731, 798, 864, 892, 912], "q = (0, 1/2, 1)": [-56, -55, -16, 45, 60, 62, 85, 88, 106, 106, 112, 118, 132, 140, 147, 157, 162, 176, 177, 183, 186, 250, 254, 282, 285, 295, 305, 336, 346, 347, 370, 724, 730, 756, 771, 808, 830, 885, 894], "q = (1/2, 0, 1/2)": [-46, 20, 45, 49, 52, 66, 82, 83, 94, 102, 105, 118, 129, 139, 144, 152, 158, 172, 188, 190, 199, 239, 251, 280, 280, 287, 324, 325, 334, 361, 381, 723, 731, 768, 769, 783, 823, 892, 894]}, "dispersion_cm-1": {"(ζ, 0, 0)": {"ζ = 0": [-101, -30, -18, 0, 0, 0, 14, 58, 69, 69, 104, 111, 111, 136, 136, 139, 147, 165, 184, 193, 205, 257, 282, 289, 289, 297, 324, 324, 343, 343, 396, 725, 725, 728, 781, 782, 822, 897, 902], "ζ = 3/4*": [-67, -46, 11, 37, 53, 54, 66, 69, 96, 100, 109, 113, 120, 123, 132, 134, 144, 156, 161, 184, 189, 257, 276, 292, 293, 308, 320, 329, 338, 365, 383, 723, 731, 742, 758, 793, 844, 889, 904], "ζ = 1*": [-101, -63, -63, -28, -28, 18, 19, 19, 85, 85, 94, 118, 118, 121, 131, 131, 147, 153, 153, 181, 195, 269, 269, 306, 306, 317, 317, 336, 336, 375, 402, 723, 723, 731, 731, 793, 864, 893, 913], "ζ = 3/2": [-56, -55, -16, 45, 60, 62, 85, 88, 106, 106, 112, 118, 132, 140, 147, 157, 162, 176, 177, 183, 186, 250, 254, 282, 285, 295, 305, 336, 346, 347, 370, 724, 730, 756, 771, 808, 830, 885, 894]}, "(ζ, ζ, 0)": {"ζ = 0": [-101, -30, -18, 0, 0, 0, 14, 58, 69, 69, 104, 111, 111, 136, 136, 139, 147, 165, 184, 193, 205, 257, 282, 289, 289, 297, 324, 324, 343, 343, 396, 725, 725, 728, 781, 782, 822, 897, 902], "ζ = 1/3*": [-32, 19, 22, 59, 63, 80, 86, 91, 97, 104, 110, 126, 128, 128, 133, 146, 160, 173, 186, 188, 211, 238, 268, 271, 279, 296, 315, 317, 338, 357, 373, 726, 726, 767, 772, 805, 818, 887, 891], "ζ = 1/2": [-56, -55, -16, 45, 60, 62, 85, 88, 106, 106, 112, 118, 132, 140, 147, 157, 162, 176, 177, 183, 186, 250, 254, 282, 285, 295, 305, 336, 346, 347, 370, 724, 730, 756, 771, 808, 830, 885, 894]}, "(0, 0, ζ)": {"ζ = 0": [-101, -30, -30, 0, 0, 0, 14, 58, 58, 69, 69, 104, 111, 111, 136, 136, 151, 165, 165, 193, 211, 257, 257, 289, 289, 324, 324, 343, 343, 375, 396, 725, 725, 728, 728, 781, 863, 897, 916], "ζ = 3/4*": [-101, -54, -54, -13, -13, 16, 21, 21, 73, 82, 82, 114, 116, 116, 134, 134, 150, 156, 156, 186, 201, 264, 264, 301, 301, 320, 320, 339, 339, 375, 400, 723, 723, 730, 730, 789, 864, 894, 914], "ζ = 3/2": [-101, -70, -70, -39, -39, 19, 22, 22, 88, 88, 120, 120, 120, 128, 128, 133, 137, 150, 150, 172, 189, 274, 274, 313, 313, 314, 314, 333, 333, 375, 404, 723, 723, 731, 731, 798, 864, 892, 912]}}, "density_of_states": {"bin_width_cm-1": 50, "percent_of_modes": [6, 12, 17, 12, 2, 10, 10, 5, 0, 0, 0, 0, 0, 0, 6, 6, 3, 5, 1], "percent_imaginary": 5.8}, "mean_frequency_cm-1": null, "zero_point_energy_meV_per_atom": null, "vibrational_entropy_J_per_K_mol_atoms": null, "isochoric_heat_capacity_J_per_K_mol_atoms": null}, "ground_state": {"method": "r²SCAN", "program": "our DFT code", "energy_above_hull_meV_per_atom": 95, "magnetic_order": "none"}, "notes_on_the_results": {"notes": ["There are imaginary modes at 4 of the 4 wavevectors that were calculated. The lowest calculated mode is 101i cm⁻¹ at q = (0, 0, 3/2). It has 100% of its kinetic energy on O, and moves the atoms mostly perpendicular to c. O moves furthest. So the crystal would distort at 0 K, unless zero-point motion prevents it. Heat can make such a structure stable, which harmonic phonons can't show.", "The sums over the modes don't count as values, since they need every mode to be real. With every imaginary mode, which is 5.8% of all, taken as a real one of the same size, the sums over the zone give a mean frequency of 301 cm⁻¹, a zero-point energy of 56.0 meV per atom, and at 298 K an entropy of 29.8 and a heat capacity of 20.1 J/(K·mol of atoms). The lowest gap in the spectrum runs from 213 to 236 cm⁻¹.", "The remaining notes are on the crystal's structure and ground state.", "Another structure of this formula, one from the Materials Project in space group C2/c, lies 27 meV per atom below the crystal."]}, "run_times": {"this_property": ["Our DFT code, r²SCAN single point, 13 runs (13 atoms, 4×4×4 k-mesh): 6 to 21 s each on 4 vCPUs (AMD EPYC), summing to 3.6 min.", "Our DFT code, r²SCAN single point, 32 runs (26 atoms, 32 k-points): 10 to 17 s each on 16 vCPUs (AMD EPYC), summing to 6.5 min.", "Our DFT code, r²SCAN DFPT permittivity and Born charges with their ground state (13 atoms, 4×4×4 k-mesh, further k-points of its own for the field's response): 11 s on 16 vCPUs (AMD EPYC).", "phonopy, phonon spectrum and thermal properties from given force constants (13 atoms): 3 s on 4 vCPUs (AMD EPYC).", "phonopy, phonon density of states from given force constants (13 atoms): 2 s on 4 vCPUs (AMD EPYC).", "phonopy, phonon dispersion from given force constants (13 atoms): 1 s on 4 vCPUs (AMD EPYC).", "Together these used 2.0 vCPU-hours."]}}